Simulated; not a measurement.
{"formula": "C15H14N2", "space_group": "Fdd2", "property": "orbital make-up of the electronic states", "method": {"name": "r²SCAN+rVV10, with Löwdin's projections of the states", "program": "our DFT code", "known_error": "In our tests on 61 crystals, our DFT code and VASP agreed within 0.05 eV on a centre and 1 point on a share nine times in ten, but another choice of orbitals often changes a share by 10 to 60% of itself, and typically moves a centre by 0.1 eV, or by 0.3 for an early metal's d and 0.7 for a metal's p."}, "notes": ["Our DFT code projects the states on free atoms' orbitals, made orthogonal by Löwdin's method, and our own script averages over energy, so counts and shares are approximate.", "A shell's centre is the mean energy of the middle 80% of its filled states, over all its element's atoms, and its marks are the means around their 10% and 90% points. Its count includes its share of the bonds, so a formally empty shell has one too.", "Energies are from the valence-band top, and states are counted down to −12 eV. A shell may have gaps between its marks, so its centre is a mean and needn't be a level. Weight in a distant band can pull a mark far out, and the centre too.", "The shares of the highest filled and the lowest empty state are means over any states that are degenerate with them. Those within 0.3 eV can differ, since a flatter band nearby can outweigh that state.", "The rest of the states lies in shells that aren't named, such as most elements' outer s, or in no orbital, as between the atoms.", "The remaining notes are on the crystal's structure and ground state.", "In a crystal of molecules, the gap in r²SCAN+rVV10 was typically 35 to 45% narrower than by G₀W₀ in our tests."], "caution": "Some of these results are doubtful; see the notes after them.", "values": {"filled_shells": {"C 2p": {"electrons_per_atom": 2.8, "centre_eV": -5.62, "lower_mark_eV": -10.0, "upper_mark_eV": -2.2}, "H 1s": {"electrons_per_atom": 0.7, "centre_eV": -6.34, "lower_mark_eV": -10.4, "upper_mark_eV": -3.8}, "N 2p": {"electrons_per_atom": 3.3, "centre_eV": -4.65, "lower_mark_eV": -7.8, "upper_mark_eV": -0.8}}, "shares_within_0.3_eV_of_the_valence_band_top_percent": {"C 2p": 51, "N 2p": 38, "H 1s": 9, "the rest": 2}, "shares_within_0.3_eV_of_the_conduction_band_bottom_percent": {"C 2p": 79, "N 2p": 16, "H 1s": 1, "the rest": 4}, "shares_of_the_highest_filled_state_percent": {"C 2p": 51, "N 2p": 39, "H 1s": 9, "the rest": 1}, "shares_of_the_lowest_empty_state_percent": {"C 2p": 80, "N 2p": 16, "H 1s": 1, "the rest": 4}}, "structure": {"cell": {"a": 9.17, "b": 15.884, "c": 15.057}, "sites": [["C", "8a", 0, 0, 0], ["C", "8a", 0, 0, 0.0941], ["C", "8a", 0, 0, 0.2804], ["C", "8a", 0, 0, 0.3777], ["C", "8a", 0, 0, 0.5663], ["C", "16b", 0.016, 0.4241, 0.6408], ["C", "16b", 0.0176, 0.4247, 0.7326], ["C", "16b", 0.0995, 0.451, 0.9259], ["C", "16b", 0.1022, 0.4518, 0.0177], ["C", "16b", 0.1222, 0.4653, 0.2055], ["H", "16b", 0.0267, 0.3653, 0.6051], ["H", "16b", 0.0302, 0.3657, 0.7678], ["H", "16b", 0.0249, 0.2401, 0.9299], ["H", "16b", 0.0679, 0.1637, 0.8025], ["H", "16b", 0.0716, 0.163, 0.6403], ["H", "16b", 0.1121, 0.4832, 0.275], ["H", "16b", 0.1232, 0.1464, 0.9512], ["N", "8a", 0, 0, 0.6569], ["N", "8a", 0, 0, 0.9231]], "relaxed_in": "r²SCAN+rVV10", "starting_structure": "a measured one from the Crystallography Open Database"}, "ground_state": {"method": "r²SCAN+rVV10", "program": "our DFT code", "energy_above_hull_meV_per_atom": 178, "magnetic_order": "none"}, "notes_on_the_results": {"notes": ["What a shell has below the lowest energy that is counted, as in the 2s bands of N, O and F, is left out, so its count can be short. That limit may run through a band here, so the marks and centres of H 1s may depend on it.", "The remaining notes are on the crystal's structure and ground state.", "Its volume ends 7% smaller than in the measured structure from which it began. The calculation leaves out thermal and zero-point expansion."]}, "run_times": {"this_property": ["Our DFT code, r²SCAN+rVV10 single point with density of states (62 atoms, 4×4×4 k-mesh, 8×8×8 k-mesh for the density of states): 2.8 min on 16 vCPUs (AMD EPYC)."]}}